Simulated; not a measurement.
{"property": "adsorption energy", "adsorbate": "N2H4", "adsorbate_name": "hydrazine", "adsorbate_formula": "H4N2", "surface": "bare Cu(111)", "series": ["Adsorption of the hydrazines on bare Cu(111), changing the alkyl groups", "Adsorption of N2H4 on the close-packed faces of bare metals, changing the metal", "Adsorption of N2H4 on the metals, nitrides and oxides that meet in selective deposition, changing the surface"], "definition": "The energy of the slab with one adsorbate, less those of the relaxed clean slab and the free adsorbate, so that a negative one means binding. It has no zero-point, thermal or spin–orbit term.", "method": "Plane-wave PAW DFT, with a dipole correction and Gaussian smearing of 0.2 eV, extrapolated to none. r²SCAN+rVV10 relaxed the slabs at a cutoff of 570 eV with a shifted 2×2 mesh, and their energies are single points with a shifted 4×4 mesh. rev-vdW-DF2, vdW-DF2 and RPBE each relaxed the lowest structure and its references again, with no search of its own (so a looser form may be lower in it) and with the slab scaled to its own lattice, at 510 eV (570 for vdW-DF2). The free adsorbate is in a box, at Γ with 0.01 eV of smearing. The DFT code's cutoffs are the middle of a smooth edge, and its single points have its search for lower electronic states. The slab's runs have no spin.", "slab": "The slab was cut from the bulk crystal, with 4 atomic layers. The lowest 2 are held at the bulk's places. Its cell has 64 Cu, and one adsorbate on one side, which is 1.14 per nm².", "search": "The learned potential PET-MAD with D3 and another learned potential proposed poses from 208 starts and 48 further moves. DFT took a few steps in 9 trials, and went on to relax 4. The search was for the whole molecule, and didn't look for its reactions, whose products may lie much lower. Starts were put in contact, so a barrier may lie between the gas and a structure here.", "known_errors": "Against 16 measured energies of NH₃ and small organic molecules on Cu, Ag, Au and Pt, r²SCAN+rVV10 failed our check. It missed them by 0.22 eV on average (31% of their mean), always binding too strongly, and changes between like cases by 0.22 eV (42%). The other methods' errors in the energies were 11% in rev-vdW-DF2, 34% in vdW-DF2 and 55% in RPBE (4 cases). Against the RPA on its own structures, on Cu, Ru, Mo and TiN, r²SCAN+rVV10 bound molecules more strongly by 0.42 eV on average (44%, in 38 cases), and atoms and radicals by 0.45 eV (12%, in 17). rev-vdW-DF2 did so by 21% and 13%. In 70 random cases, two searches that were at least as thorough as this one differed by over 0.05 eV in five (by up to 1.2 eV, or about 50%), and in a sixth only one of them found a minimum with the molecule whole. So a lower structure is missed in a few per cent or more. In 25 cases, 1.3 to 2 times the area moved the energy by 0.02 eV on average (1%), and 0.19 at most. On ten metallic faces two more held layers moved CO's and O's energies by 0.06 eV on average (2%), and by 0.13 at most.", "adsorption_energy_eV": {"r²SCAN+rVV10": -0.99, "rev-vdW-DF2": -0.8, "vdW-DF2": -0.48, "RPBE": -0.12}, "agreement": "The 4 functionals agree on the sign. They span 0.87 eV, or 88% of r²SCAN+rVV10's value.", "in_r²SCAN+rVV10": {"geometry": {"about": "A bond here is a distance within 0.4 Å of the sum of two covalent radii, or 0.3 Å with H.", "binding": "2 of its N are each bonded to 1 Cu of the surface.", "bonds_to_the_surface": {"adsorbate N (which had bonds to 2 H and 1 N) to surface Cu": {"ang": [2.15, 2.15], "bond_index_ICOBI": [0.15, 0.15]}}, "height_of_its_lowest_N_over_the_outermost_Cu_ang": 2.15, "its_most_changed_bonds_free_and_adsorbed_ang": {"N–N": [[1.434, 1.449]], "N–H": [[1.011, 1.019], [1.011, 1.019], [1.015, 1.019], [1.015, 1.019]]}, "largest_move_in_the_slab_but_for_H_ang": {"Cu": 0.11}, "shortest_distance_to_its_periodic_images_ang": 7.25}, "parts_of_the_energy_eV": {"straining_the_slab": 0.11, "straining_the_adsorbate": 0.15, "joining_the_two_in_those_shapes": -1.25}, "rVV10's_term_within_the_whole_eV": -0.27, "bader_charges_e": {"net_on_the_adsorbate's_atoms": 0.11, "at_its_closest_bonds_before_and_after": {"adsorbate N (which had bonds to 2 H and 1 N)": [-0.69, -0.73], "surface Cu": [-0.03, 0.14]}}, "dipole_of_the_free_adsorbate_debye": 1.91, "work_function_clean_and_covered_eV": [4.93, 3.34], "d_band_centre_of_the_clean_site_from_the_fermi_level_eV": {"Cu": -2.6}, "vibrations": {"about": "Harmonic and unscaled. The slab is fixed but for atoms bonded to the adsorbate (unless 6.5 or more times as heavy as their partner), so some modes are partly the slab's. The zero-point change is with all of it fixed. The adsorbed list has only modes with over 12% of their kinetic energy on the adsorbate. Modes against the surface are rough, and those under 100 cm⁻¹ aren't listed.", "free_per_cm": [3555, 3549, 3451, 3439, 1686, 1671, 1332, 1302, 1119, 990, 799, 427], "adsorbed_per_cm": [3479, 3469, 3377, 3372, 1627, 1615, 1377, 1210, 1082, 1059, 930, 513, 419, 295, 255, 178, 164, 135, 124, 101], "change_of_zero_point_energy_on_adsorption_eV": 0.07}, "other_relaxed_structures": [{"binding": "1 of its N is bonded to 1 Cu of the surface.", "closest_bonds": ["adsorbate N (which had bonds to 2 H and 1 N) to surface Cu, 2.06 Å"], "energy_from_the_same_zero_eV": -0.98}, {"binding": "1 of its N is bonded to 1 Cu of the surface.", "closest_bonds": ["adsorbate N (which had bonds to 2 H and 1 N) to surface Cu, 2.08 Å"], "energy_from_the_same_zero_eV": -0.94}], "structure": {"about": "In Å, from the slab's nearest atom, with z along the outward normal.", "cell_ang": [[10.07, 0.0, 0.0], [-5.035, 8.721, 0.0], [0.0, 0.0, 23.0]], "adsorbate": ["N -0.48 0.41 2.05", "N -0.84 1.82 2.06", "H 0.12 0.17 2.84", "H -1.35 -0.12 2.13", "H 0.02 2.35 2.14", "H -1.45 2.05 2.84"], "nearest_atoms_of_the_slab": ["Cu 0.00 0.00 0.00", "Cu -1.32 2.23 0.00", "Cu -2.61 0.00 -0.16", "Cu 1.28 2.23 -0.17", "Cu -1.30 -2.17 -0.12", "Cu -0.02 4.41 -0.12", "Cu -3.83 2.20 -0.11", "Cu 2.51 0.02 -0.10", "Cu 1.24 -2.17 -0.10", "Cu -2.56 4.41 -0.10", "Cu -3.81 -2.16 -0.09"]}}, "as_the_other_functionals_relaxed_it": {"rev-vdW-DF2": {"lattice_longer_by_percent": 1.3, "bond_from_its_N_to_Cu_ang": 2.17}, "vdW-DF2": {"lattice_longer_by_percent": 5.4, "bond_from_its_N_to_Cu_ang": 2.35}, "RPBE": {"lattice_longer_by_percent": 3.2, "bond_from_its_N_to_Cu_ang": 2.31}}, "orbital_levels_from_the_vacuum_eV": {"about": "An empty level within 1.2 eV of the vacuum is left out.", "r²SCAN+rVV10": {"free_adsorbate": {"highest_filled": -6.03}}}, "runs_below": "They are those on the slab with its adsorbate, and any that ran out of memory. The references' had like inputs, and are left out with their warnings. The first steps were stopped after six on purpose, which the DFT code can call a failure.", "run_times": ["relaxations with a learned potential, and not DFT (70 atoms): 19 s on one shared H100.", "search for poses with the learned potential PET-MAD-S 1.6.0 and D3 (70 atoms): 966 s on 16 vCPUs (AMD EPYC).", "r²SCAN+rVV10 first steps from several poses in the DFT code, 3 runs (70 atoms): 160 to 765 s each on 8 vCPUs (AMD EPYC).", "r²SCAN+rVV10 relaxation (70 atoms): 174 s on 8 vCPUs (AMD EPYC).", "r²SCAN+rVV10 forces at displaced structures, for vibrations, in the DFT code (70 atoms): 2,736 s on 8 vCPUs (AMD EPYC).", "r²SCAN+rVV10 single point, 3 runs (70 atoms): 412 to 956 s each on 8 vCPUs (AMD EPYC, Intel Xeon).", "rev-vdW-DF2 relaxation (70 atoms): 124 s on 8 vCPUs (AMD EPYC).", "rev-vdW-DF2 single point (70 atoms): 147 s on 8 vCPUs (AMD EPYC).", "vdW-DF2 relaxation (70 atoms): 380 s on 8 vCPUs (AMD EPYC).", "vdW-DF2 single point (70 atoms): 87 s on 16 vCPUs (Intel Xeon).", "RPBE relaxation (70 atoms): 94 s on 8 vCPUs (AMD EPYC).", "RPBE single point (70 atoms): 48 s on 16 vCPUs (AMD EPYC)."]}